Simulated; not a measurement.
{"molecule": "Ir(hfac)(cod)", "what": "The cross section and rate for the ionisation of (1,5-cyclooctadiene)(hexafluoroacetylacetonato)iridium by electrons, with its polarisability, in the gas", "formula": "C13H13F6IrO2", "ligands": {"hfac": "hexafluoroacetylacetonato", "cod": "1,5-cyclooctadiene"}, "about": "Each species is calculated as one molecule in vacuum, in its lowest form found. Molecules are chosen to fill series, and some have never been made.", "series": ["The ions of Ir(cod)X, in the gas", "The ions of Ir(hfac)L (L neutral), in the gas"], "method": {"structure": "The lowest form found of the neutral, a singlet, from starts that the learned potential OrbMol-v2 proposed. It was relaxed in ωB97X-D3(BJ), in PySCF.", "cross_section": "The binary-encounter-Bethe (BEB) model of Kim and Rudd (Phys. Rev. A 50, 3954), a formula with no fitted constant, on the binding and kinetic energies of Hartree–Fock orbitals from PySCF 2.15.1. Those are in def2-TZVP. The level with the largest share (98%) of the orbital that ωB97X-D3(BJ)'s ion lacks is moved to ωB97M-V's vertical ionisation energy, as is any that lies above that, and the others keep Hartree–Fock's energies, which are often too deep. The rates depend strongly on those levels, so they're rougher than the peak. It's the total over all the ions that a collision gives, but leaves out excitation followed by autoionisation. Orbitals of like energies are listed together. Atoms beyond Ne have that basis uncontracted, and SBKJC core potentials, after Huo and Kim (Chem. Phys. Lett. 319, 576). Ionisation from those cores is left out.", "on_G₀W₀'s_levels": "The same sum, on ωB97X-D3(BJ)'s orbitals in that basis, with their binding energies from PySCF's G₀W₀ (density-fitted, by analytic continuation), and with no level moved. Each estimates a band of the photoelectron spectrum, without spin–orbit coupling, though beyond about 20 eV a real band often breaks up into satellites. Levels that DFT puts deeper than 40 eV only keep DFT's energies, and are marked so. A level's make-up is Löwdin's, in the free atoms' orbitals.", "dipole_and_polarisability": "ωB97M-V without its VV10 term, in PySCF, with all electrons in x2c-TZVPPall and diffuse functions. The polarisability is the electronic part alone, from the dipole in small static fields."}, "checks_against_measurements": ["On 1 measured peak cross section of a transition metal's compound, BEB on Hartree–Fock's levels is off by 0.30 Å² (2.0%), but that is too few to judge. BEB on G₀W₀'s levels is off by 9.7%.", "The rates, and the cross sections away from the peak, aren't checked.", "On 23 measured first photoelectron bands of transition metals' compounds (mostly closed shells), G₀W₀ is off by a mean of 0.25 eV (2.6%) and at most 0.7 eV, which passes the limit of 5% that was set beforehand. Their deeper levels aren't checked.", "On 16 measured polarisabilities (of hydrides, halides, three metallocenes and OsO4), ωB97M-V is off by a mean of 0.31 Å³ (3.6%), which passes the limit of 6% that was set beforehand, as do its trends. It had no case like this one, so this counts as unchecked."], "vertical_ionisation_energy_eV": {"ωB97M-V": 7.55, "PBE0-D3(BJ)": 7.5, "r²SCAN-D4": 7.47, "B2GP-PLYP-D3(BJ)": 7.82}, "Hartree–Fock_orbitals_[binding_eV,kinetic_eV,electrons]": [[9.4, 56.0, 2, "moved to the ionisation energy"], [9.7, 49.7, 2], [10.1, 51.9, 2], [10.5, 60.9, 2], [10.6, 39.0, 2], [10.9, 41.3, 2], [11.0, 35.4, 2], [12.6, 35.5, 4], [13.2, 49.3, 2], [13.6, 30.5, 2], [14.0, 48.6, 2], [14.2, 33.7, 2], [14.2, 37.5, 2], [14.7, 54.8, 2], [15.6, 38.9, 2], [15.9, 53.1, 2], [16.1, 28.1, 4], [16.7, 56.1, 2], [16.9, 41.0, 4], [17.3, 26.9, 2], [17.3, 67.0, 2], [18.1, 94.5, 4], [18.4, 58.8, 2], [18.5, 89.5, 6], [18.6, 73.0, 2], [18.9, 45.6, 2], [19.3, 33.7, 2], [19.3, 70.9, 2], [19.7, 83.3, 6], [20.1, 68.4, 2], [20.7, 35.4, 2], [21.1, 58.9, 2], [21.4, 66.3, 2], [22.3, 36.5, 2], [22.8, 74.8, 8], [23.9, 60.4, 2], [24.8, 37.2, 2], [24.9, 68.3, 2], [25.8, 38.1, 2], [27.2, 68.8, 2], [28.4, 63.3, 2], [28.6, 38.4, 4], [30.2, 49.4, 2], [30.7, 35.7, 2], [39.0, 71.1, 4], [44.9, 105.1, 8], [47.5, 91.1, 4], [65.9, 59.9, 6], [113.3, 45.6, 2], [306.6, 435.9, 22], [313.7, 436.5, 4], [560.6, 794.4, 4], [717.1, 1013.4, 12]], "BEB_cross_section_Å²": {"8 eV": 0.076, "10 eV": 0.464, "12 eV": 1.66, "15 eV": 4.44, "20 eV": 10.6, "30 eV": 22.5, "50 eV": 34.4, "70 eV": 38.2, "100 eV": 38.8, "200 eV": 32.9, "500 eV": 20.4, "1000 eV": 12.7}, "its_peak": {"eV": 90, "Å²": 39.0}, "BEB_rate_coefficient_for_Maxwellian_electrons_m³_per_s": {"kT = 2 eV": {"value": 9.5e-16, "with_the_methods'_highest_and_lowest_ionisation_energies": [8.8e-16, 9.7e-16]}, "kT = 3 eV": {"value": 6.7e-15, "with_the_methods'_highest_and_lowest_ionisation_energies": [6.4e-15, 6.8e-15]}, "kT = 5 eV": {"value": 4.2e-14, "with_the_methods'_highest_and_lowest_ionisation_energies": [4.1e-14, 4.2e-14]}, "kT = 10 eV": {"value": 2.3e-13, "with_the_methods'_highest_and_lowest_ionisation_energies": [2.3e-13, 2.3e-13]}}, "on_G₀W₀'s_levels": {"G₀W₀_levels_[binding_eV,kinetic_eV,electrons,make-up]": [[7.6, 54.9, 2, "80% Ir 5d"], [8.2, 60.8, 2, "83% Ir 5d"], [8.8, 51.6, 4, "55% Ir 5d, 30% C 2p"], [10.0, 43.8, 4, "56% C 2p"], [10.2, 36.9, 2, "74% C 2p"], [11.5, 36.6, 2, "70% C 2p, 27% H 1s"], [11.5, 50.2, 2, "45% C 2p, 26% O 2p"], [11.7, 43.6, 2, "67% C 2p"], [12.5, 56.3, 2, "43% O 2p, 28% C 2p"], [12.6, 32.3, 2, "57% C 2p, 38% H 1s"], [12.9, 35.0, 2, "71% C 2p"], [12.9, 40.7, 4, "60% C 2p"], [14.1, 52.7, 2, "48% C 2p, 25% O 2p"], [14.2, 60.1, 2, "39% O 2p, 31% C 2p"], [14.8, 38.6, 4, "56% C 2p, 21% H 1s"], [14.9, 66.2, 4, "48% F 2p, 34% C 2p"], [15.3, 74.9, 2, "64% F 2p"], [15.3, 90.9, 4, "89% F 2p"], [15.5, 41.6, 2, "57% C 2p"], [15.8, 32.6, 2, "60% C 2p, 21% H 1s"], [15.9, 64.4, 2, "48% F 2p, 27% C 2p"], [15.9, 83.1, 6, "80% F 2p"], [16.7, 68.9, 4, "62% F 2p"], [16.8, 31.9, 2, "48% C 2p, 27% H 1s"], [16.9, 73.0, 2, "74% F 2p"], [17.0, 83.3, 4, "94% F 2p"], [17.4, 28.3, 2, "53% C 2p, 27% H 1s"], [17.4, 57.5, 2, "39% O 2p, 34% C 2p"], [18.4, 37.6, 2, "44% C 2p, 27% C 2s"], [18.4, 55.6, 2, "38% O 2p, 20% C 2p"], [18.5, 61.8, 2, "34% C 2p, 33% F 2p"], [19.8, 41.4, 2, "39% C 2p, 28% C 2s"], [20.4, 74.8, 8, "69% F 2p"], [21.0, 60.5, 2, "43% F 2p, 38% C 2p"], [21.6, 38.2, 2, "46% C 2s, 32% C 2p"], [22.1, 71.7, 2, "47% F 2p, 23% C 2p"], [22.4, 39.1, 2, "44% C 2s, 33% C 2p"], [23.8, 70.3, 2, "35% F 2p, 22% C 2s"], [24.5, 39.1, 4, "62% C 2s"], [24.6, 64.4, 2, "30% C 2p, 26% C 2s"], [25.6, 50.6, 2, "48% C 2s, 30% C 2p"], [26.1, 35.9, 2, "67% C 2s"], [32.7, 71.9, 4, "57% O 2s"], [38.3, 105.4, 8, "82% F 2s"], [41.0, 89.4, 4, "68% F 2s, 21% C 2s"], [59.1, 60.4, 6, "98% Ir 5p", "DFT's"], [102.3, 46.7, 2, "96% Ir 5s", "DFT's"], [280.5, 435.5, 22, "99% C 1s", "DFT's"], [286.9, 435.9, 4, "100% C 1s", "DFT's"], [524.3, 793.8, 4, "100% O 1s", "DFT's"], [675.1, 1012.8, 12, "100% F 1s", "DFT's"]], "BEB_cross_section_Å²": {"8 eV": 0.0696, "10 eV": 0.981, "12 eV": 2.85, "15 eV": 6.78, "20 eV": 15.3, "30 eV": 29.4, "50 eV": 42.3, "70 eV": 46.1, "100 eV": 46.2, "200 eV": 38.5, "500 eV": 23.6, "1000 eV": 14.6}, "its_peak": {"eV": 84, "Å²": 46.6}, "BEB_rate_coefficient_for_Maxwellian_electrons_m³_per_s": {"kT = 2 eV": 1.6e-15, "kT = 3 eV": 1e-14, "kT = 5 eV": 6e-14, "kT = 10 eV": 3e-13}, "agreement": "Its first level, at 7.59 eV, is 1% below ωB97M-V's vertical ionisation energy without its spin–orbit shift. Its peak is 20% above that on Hartree–Fock's levels, and its rate at kT = 3 eV is 54% above theirs."}, "in_ωB97M-V": {"dipole_moment_D": 2.33, "mean_polarisability_Å³": 29.5}, "atoms_in_ωB97X-D3(BJ)_Å": "Ir 0.000 0.000 0.000; F -2.237 -3.772 1.770; C -1.445 -4.045 0.723; F -0.305 -4.578 1.188; F -2.059 -4.973 -0.029; C -1.139 -2.748 -0.059; O -0.568 -1.882 0.657; C -1.507 -2.671 -1.408; C -1.283 -1.538 -2.200; C -1.734 -1.563 -3.678; F -2.683 -0.636 -3.879; F -0.697 -1.283 -4.480; F -2.234 -2.753 -4.048; O -0.753 -0.441 -1.881; H -1.989 -3.532 -1.862; C 2.543 1.561 -0.177; C 2.449 1.234 1.323; C 1.323 0.245 1.609; C 0.011 0.642 1.983; C -0.462 2.079 2.097; C -0.076 2.918 0.867; C -0.006 2.060 -0.393; C 1.195 1.470 -0.869; H 2.997 2.556 -0.341; H 3.209 0.833 -0.666; H 3.403 0.808 1.668; H 2.298 2.148 1.917; H 1.644 -0.749 1.946; H -0.563 -0.075 2.583; H -0.084 2.540 3.028; H -1.560 2.054 2.188; H 0.888 3.426 1.022; H -0.816 3.720 0.719; H -0.778 2.265 -1.146; H 1.250 1.278 -1.949", "run_times": ["ωB97X-D3(BJ) relaxations of a neutral species, with its vibrations, and its single points in four functionals and with spin–orbit coupling, and its ions at that structure, its Hartree–Fock orbitals and its dipole in small fields, in PySCF (35 atoms): 5,994 s on 32 vCPUs (Intel Xeon).", "ωB97X-D3(BJ) single points of a neutral and its cation, with the neutral's Hartree–Fock orbitals and G0W0 levels, in PySCF (35 atoms): 1,783 s on 60 vCPUs (Intel Xeon)."]}